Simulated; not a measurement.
{"formula": "Fe2Co8Rh", "space_group": "C2/m", "property": "Bader charges", "method": {"name": "r²SCAN, with Bader's analysis of the density", "program": "our DFT code", "known_error": "In our tests on over 100 crystals, our DFT code's and VASP's mean charges of an element differed by 0.01 e in the median, and by about 0.3 e at most, in perchlorates, where our DFT code's match a calculation with all the electrons."}, "notes": ["Sites are numbered by element in the order of the structure's list, and are given only where an element's atoms differ by 0.05 e or more.", "A Bader charge is not an oxidation state: in a salt it's usually smaller, and in an alloy it also counts how the atoms share the space.", "Our own script averages the atoms' charges, and gives any maximum of the density on a bond between two like atoms of a non-metal or metalloid to those atoms.", "Electrons between the atoms, as in an electride, count as an atom's unless the density has a maximum there.", "The remaining notes are on the crystal's structure and ground state.", "r²SCAN puts the magnetic metals Cr, Fe and Co too low in energy beside many of their compounds, so one that has been made can seem unstable, most of all where that element is among its competing phases.", "r²SCAN can give a metal moments that are too large, or that the real one lacks, and can choose the wrong order."], "caution": "The crystal's structure or ground state is in some doubt; see the notes after the results.", "structure": {"cell": {"a": 16.439, "b": 2.548, "c": 6.184, "beta": 104.42}, "sites": [["Fe", "4i", 0.2756, 0, 0.192], ["Co", "4i", 0.0896, 0, 0.7198], ["Co", "4i", 0.1808, 0, 0.4447], ["Co", "4i", 0.3606, 0, 0.9117], ["Co", "4i", 0.4526, 0, 0.6305], ["Rh", "2a", 0, 0, 0]], "relaxed_in": "r²SCAN", "starting_structure": "a calculated one from the Alexandria database"}, "values": {"mean_charges_e": {"Fe": 0.22, "Co": 0.0, "Rh": -0.46}, "charges_of_unlike_sites_e": {"Co1": 0.0, "Co2": -0.07, "Co3": 0.0, "Co4": 0.08}, "mean_basin_volumes_Å3": {"Fe": 11.1, "Co": 11.1, "Rh": 14.5}}, "ground_state": {"method": "r²SCAN", "program": "our DFT code", "energy_above_hull_meV_per_atom": 99, "magnetic_order": "ferromagnetic"}, "notes_on_the_results": {"notes": ["The remaining notes are on the crystal's structure and ground state.", "The ground state leaves out spin–orbit coupling, which is strong on Rh, and can change or remove the moments, and with them the order and any gap."]}, "run_times": {"this_property": ["Our DFT code, r²SCAN single point with Bader charges (11 atoms, 784 k-points, spin-polarised): 1.9 min on 16 vCPUs (Intel Xeon)."]}}